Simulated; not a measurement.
{"stack_from_the_bottom_up": "Ru(0001) | Pt2Al3(11-20)", "subject": "The electrical resistance and the adhesion of a clean, sharp join of two conductors, as at the floor of a via in a chip's wiring.", "series": ["Sharp joins with Ru(0001) (what changes is the other conductor, and with it the match of the lattices)", "Sharp joins with Pt2Al3(11-20) (what changes is the other conductor, and with it the match of the lattices)"], "method": {"structure": "Plane-wave PAW r²SCAN in our DFT code, at 0 K, with a smooth cutoff centred on 570 eV and no spin–orbit coupling. The slab has 110 atoms and 76 Å², with vacuum beyond it and a dipole correction. Its crystals share one plane lattice, at which each bulk was relaxed along the normal. Each lead's outer planes keep that bulk's spacing, and the upper ones move as one block. The rest was relaxed with 10 k-points in the plane and 0.2 eV of Gaussian smearing, without spin.", "search": "The learned potentials PET-MAD-XS and PET-MAD proposed forms, in 360 relaxations and short anneals. Those varied each crystal's translation and twin, and the number of each lead's atoms at its face (by whole formula units), which come from or go to its bulk. 2 of 2 independent searches ended within 0.01 J/m² of PET-MAD's lowest. r²SCAN relaxed 4 forms, and the lowest that kept both leads' crystals whole is given. The faces, their terminations and orientation, and the repeat were chosen, and not searched. The interfaces were kept sharp, so mixing and reaction weren't tried.", "resistance": "Landauer transmission at zero bias between two semi-infinite perfect crystals, from plane-wave PAW DFT in our DFT code, in r²SCAN, PBEsol, LAK (the meta-GGA of Lebeda, Aschebrock and Kümmel) and PBEsol+SOC (with spin–orbit coupling), all on one structure. The junction's potential comes from a slab of 220 atoms, with about 15 Å or more of each crystal, k-points that span 38 Å or more, a Gaussian smearing of 0.1 eV and no search for lower electronic states. Each crystal's potential comes from a bulk run of its own. The plane waves fade out smoothly around 570 eV in r²SCAN, 360 eV in PBEsol, 570 eV in LAK and 360 eV in PBEsol+SOC. The conductance per area, G, is averaged over the electrons' energies at 300 K, with the atoms at rest, and is summed over 74 inequivalent k-points in r²SCAN, on a fixed mesh of 18×8. With G₁ and G₂ the perfect crystals' ballistic conductances, the specific resistance is 1/G − (1/G₁ + 1/G₂)/2, a formula that takes the arriving electrons' directions to be randomised. 1 fΩ m² is 10⁻¹⁵ Ω m².", "adhesion": "The work of adhesion parts two materials. A bare lead is left with a perfect, pure face, for which any atoms come from or go to its bulk. Each half keeps the stack's plane lattice, and was shaken and relaxed by r²SCAN, with no search for reconstructions. The energies are single points with 22 k-points and 0.15 eV of smearing, extrapolated to none, each with a search for lower electronic states, which tries other magnetic orders in r²SCAN only. PBEsol and RPBE use r²SCAN's structures, scaled evenly to their own mean volume of the two leads."}, "checks_and_errors": {"resistance": "This method missed its lab check. On sharp joins of 27 pairs of elemental metals, the main method differed from the resistances measured in cold, mostly sputtered multilayers by a factor of 1.8 on average, with 16 too high, and several off by over threefold. A magnet counted by a quarter of the sum of its two spins' resistances. Without the 4 pairs that mix most in those samples the mean factor was 1.6. Where two pairs' measurements differ by over 75%, it ordered them rightly 83% of the time. Through a layer of h-BN it was many orders of magnitude under the one measurement, whose transferred sheet may not have been in clean contact. We found no usable measurement for a conducting liner, a residue or a compound's join. As a second code, SIESTA with TBtrans repeated 88 of our smaller junctions in PBEsol, on the same structures and by the same formula. Of those, 53 had a liner or residue, and 81 were drawn at random. It gave no result on 2 more. It hadn't finished 2 more. Our DFT code's whole resistance differed from SIESTA's by a median 1.9%, and by at most 17%.", "adhesion": "Works of adhesion missed our lab check, on 12 similar pairs, nearly all with Cu. Clean cells at 0 K differed from the measurements, most of which were made hot, by 99% of their size on average (10 too high).", "our_tests_of_these_stacks": "In 12 stacks, longer leads with refined k-points moved the resistance by under 4%, but by 9% through graphene. In eight, denser k-points moved the work by under 1%. Relaxing 4 Å more of each lead moved the work by up to 3%, and the resistance by up to 4% in six joins and by 5, 9 and 21% through three crystalline films. In 12 joins drawn at random, a search of twice the effort from another seed found a form over 0.01 J/m² lower once, by 0.02 J/m². Another orientation can change both values far more. ", "limits": "A real join is often rough, mixed or contaminated. A small repeat has no widely spaced misfit dislocations, and fixes the crystals' orientation and strain."}, "layers_in_r²SCAN": {"lower Ru": {"crystal": "hcp", "surface_cells": 12, "principal_strains_in_the_plane_percent": [1.9, -2.0], "strain_along_the_normal_percent": 0.0}, "upper Pt2Al3": {"crystal": "space group P-3m1", "surface_cells": 2, "principal_strains_in_the_plane_percent": [2.1, -1.8], "strain_along_the_normal_percent": 0.0, "least_angle_between_its_closest_rows_and_those_of_the_crystal_below_deg": 0}, "atoms_added_to_the_lower_and_the_upper_lead's_perfect_face": [0, 0]}, "resistance": {"by_method": {"r²SCAN": {"specific_resistance_fOhm_m2": 2.44, "conductance_per_fOhm_m2": 0.2652, "perfect_crystal's_ballistic_conductance_per_fOhm_m2": {"lower Ru": 1.68, "upper Pt2Al3": 0.483}, "percent_of_channels_reflected": {"lower Ru": 84.2, "upper Pt2Al3": 45.1}, "percent_that_must_reflect_for_want_of_a_channel_at_the_same_wavevector_of_this_cell": {"lower Ru": 71.0, "upper Pt2Al3": 0.0}, "change_in_the_resistance_on_every_other_k_point_percent": 0.4}, "PBEsol": {"specific_resistance_fOhm_m2": 2.46, "conductance_per_fOhm_m2": 0.2638, "perfect_crystal's_ballistic_conductance_per_fOhm_m2": {"lower Ru": 1.66, "upper Pt2Al3": 0.484}, "percent_of_channels_reflected": {"lower Ru": 84.2, "upper Pt2Al3": 45.5}, "percent_that_must_reflect_for_want_of_a_channel_at_the_same_wavevector_of_this_cell": {"lower Ru": 71.0, "upper Pt2Al3": 0.0}, "change_in_the_resistance_on_every_other_k_point_percent": 0.6}, "LAK": {"specific_resistance_fOhm_m2": 2.38, "conductance_per_fOhm_m2": 0.269, "perfect_crystal's_ballistic_conductance_per_fOhm_m2": {"lower Ru": 1.69, "upper Pt2Al3": 0.483}, "percent_of_channels_reflected": {"lower Ru": 84.0, "upper Pt2Al3": 44.3}, "percent_that_must_reflect_for_want_of_a_channel_at_the_same_wavevector_of_this_cell": {"lower Ru": 71.0, "upper Pt2Al3": 0.0}, "change_in_the_resistance_on_every_other_k_point_percent": 0.1}, "PBEsol+SOC": {"specific_resistance_fOhm_m2": 2.43, "conductance_per_fOhm_m2": 0.2648, "perfect_crystal's_ballistic_conductance_per_fOhm_m2": {"lower Ru": 1.65, "upper Pt2Al3": 0.479}, "percent_of_channels_reflected": {"lower Ru": 83.9, "upper Pt2Al3": 44.7}, "percent_that_must_reflect_for_want_of_a_channel_at_the_same_wavevector_of_this_cell": {"lower Ru": 71.0, "upper Pt2Al3": 0.0}, "change_in_the_resistance_on_every_other_k_point_percent": 1.3}}, "range_across_methods_as_percent_of_their_mean": 3.0, "what_it_adds_to_a_via_of_10_by_10_nm_in_r²SCAN_ohm": 24.4, "specific_resistance_if_the_join_scattered_every_electron_at_random_from_r²SCAN's_leads_fOhm_m2": 1.33}, "adhesion": {"lower Ru | upper Pt2Al3": {"work_of_adhesion_J_m2": {"r²SCAN": 3.51, "PBEsol": 3.73, "RPBE": 2.89}, "work_functions_of_the_parted_faces_in_r²SCAN_eV": {"lower half": 4.97, "upper half": 4.86}}}, "with_copper_for_comparison": {"Cu(111) | Ru(0001)": {"specific_resistance_fOhm_m2": {"r²SCAN": 1.05, "PBEsol": 1.06, "LAK": 1.04}, "work_of_adhesion_J_m2": {"r²SCAN": 3.33, "PBEsol": 3.56, "RPBE": 2.57}}, "Cu(111) | Pt2Al3(11-20)": {"specific_resistance_fOhm_m2": {"r²SCAN": 0.767, "PBEsol": 0.761, "LAK": 0.769, "PBEsol+SOC": 0.785}, "work_of_adhesion_J_m2": {"r²SCAN": 2.4, "PBEsol": 2.56, "RPBE": 1.78}}}, "bonds_and_charges_in_r²SCAN": {"lower Ru | upper Pt2Al3": {"spacing_of_the_two_first_layers_A": 2.25, "their_ranges_of_heights_A": [0.13, 0.23], "pairs_of_the_two_materials": {"Ru-Al": {"shortest_A": 2.54, "within_3.19_A": {"per_nm2": 23.7, "mean_A": 2.73}}, "Ru-Pt": {"shortest_A": 2.68, "within_3.37_A": {"per_nm2": 17.1, "mean_A": 2.87}}}, "atoms_at_the_interface": {"lower Ru": {"Ru": {"atoms": 12, "mean_bader_charge_e": -0.27}}, "upper Pt2Al3": {"Al": {"atoms": 6, "mean_bader_charge_e": 2.02}, "Pt": {"atoms": 4, "mean_bader_charge_e": -2.42}}}}, "the leads' deeper relaxed planes": {"lower Ru": {"Ru": {"atoms": 24, "mean_bader_charge_e": 0.01}}, "upper Pt2Al3": {"Al": {"atoms": 12, "mean_bader_charge_e": 2.14}, "Pt": {"atoms": 8, "mean_bader_charge_e": -3.14}}}, "net_bader_charge_e_per_nm2": {"lower Ru": -4.0, "upper Pt2Al3": 4.0}}, "structure": {"about": "The relaxed slab. Its first 24 atoms and its next 20 are perfect crystal, which the lower and the upper lead continue.", "cell_A": [[5.3002, 0.0, 0.0], [0.0, 14.3213, 0.0], [0.0, 0.0, 33.0]], "atoms_A": [["Ru", 0.0, 0.007, 8.632], ["Ru", 3.975, 2.394, 8.632], ["Ru", 2.65, 4.781, 8.632], ["Ru", 1.325, 7.168, 8.632], ["Ru", 0.0, 9.555, 8.632], ["Ru", 3.975, 11.941, 8.632], ["Ru", 2.65, 0.007, 8.632], ["Ru", 1.325, 2.394, 8.632], ["Ru", 0.0, 4.781, 8.632], ["Ru", 3.975, 7.168, 8.632], ["Ru", 2.65, 9.555, 8.632], ["Ru", 1.325, 11.941, 8.632], ["Ru", 1.325, 13.519, 6.5], ["Ru", 0.0, 1.584, 6.5], ["Ru", 3.975, 3.971, 6.5], ["Ru", 2.65, 6.358, 6.5], ["Ru", 1.325, 8.745, 6.5], ["Ru", 0.0, 11.132, 6.5], ["Ru", 3.975, 13.519, 6.5], ["Ru", 2.65, 1.584, 6.5], ["Ru", 1.325, 3.971, 6.5], ["Ru", 0.0, 6.358, 6.5], ["Ru", 3.975, 8.745, 6.5], ["Ru", 2.65, 11.132, 6.5], ["Al", 0.941, 11.084, 23.542], ["Al", 0.941, 3.923, 23.542], ["Al", 2.818, 8.71, 23.542], ["Al", 2.818, 1.549, 23.542], ["Al", 4.364, 6.296, 23.542], ["Al", 4.364, 13.457, 23.542], ["Pt", 0.046, 8.695, 23.542], ["Pt", 0.046, 1.535, 23.542], ["Pt", 1.835, 6.311, 23.542], ["Pt", 1.835, 13.472, 23.542], ["Al", 0.941, 7.503, 25.647], ["Al", 0.941, 0.343, 25.647], ["Al", 2.818, 5.13, 25.647], ["Al", 2.818, 12.29, 25.647], ["Al", 4.364, 2.716, 25.647], ["Al", 4.364, 9.877, 25.647], ["Pt", 0.046, 5.115, 25.647], ["Pt", 0.046, 12.276, 25.647], ["Pt", 1.835, 2.731, 25.647], ["Pt", 1.835, 9.891, 25.647], ["Ru", 1.358, 13.451, 15.022], ["Ru", 0.05, 1.59, 15.059], ["Ru", 4.0, 4.015, 15.028], ["Ru", 2.614, 6.407, 14.984], ["Ru", 1.282, 8.752, 14.928], ["Ru", 0.0, 11.1, 14.965], ["Ru", 4.015, 13.492, 15.036], ["Ru", 2.699, 1.542, 15.014], ["Ru", 1.327, 4.008, 14.97], ["Ru", 5.248, 6.367, 14.948], ["Ru", 3.914, 8.708, 14.991], ["Ru", 2.641, 11.077, 14.957], ["Ru", 0.018, 0.005, 12.934], ["Ru", 3.992, 2.38, 12.942], ["Ru", 2.645, 4.782, 12.911], ["Ru", 1.302, 7.157, 12.882], ["Ru", 5.263, 9.536, 12.883], ["Ru", 3.981, 11.959, 12.91], ["Ru", 2.671, 0.003, 12.936], ["Ru", 1.35, 2.39, 12.92], ["Ru", 5.294, 4.771, 12.884], ["Ru", 3.95, 7.162, 12.869], ["Ru", 2.644, 9.536, 12.87], ["Ru", 1.33, 11.927, 12.896], ["Ru", 1.327, 13.521, 10.779], ["Ru", 0.004, 1.582, 10.787], ["Ru", 3.972, 3.957, 10.769], ["Ru", 2.642, 6.347, 10.751], ["Ru", 1.311, 8.744, 10.759], ["Ru", 5.291, 11.13, 10.764], ["Ru", 3.975, 13.525, 10.78], ["Ru", 2.657, 1.583, 10.779], ["Ru", 1.327, 3.967, 10.766], ["Ru", 5.293, 6.348, 10.757], ["Ru", 3.965, 8.739, 10.752], ["Ru", 2.649, 11.136, 10.768], ["Al", 1.053, 7.432, 17.103], ["Al", 0.88, 0.377, 17.186], ["Al", 2.8, 5.102, 17.202], ["Al", 2.798, 12.412, 17.215], ["Al", 4.285, 2.564, 17.211], ["Al", 4.435, 9.933, 17.242], ["Pt", 0.033, 5.006, 17.316], ["Pt", 0.057, 12.355, 17.329], ["Pt", 1.75, 2.698, 17.317], ["Pt", 1.897, 9.93, 17.304], ["Al", 0.955, 3.919, 19.378], ["Al", 0.955, 11.082, 19.327], ["Al", 2.788, 1.552, 19.37], ["Al", 2.851, 8.717, 19.318], ["Al", 4.342, 13.459, 19.377], ["Al", 4.375, 6.274, 19.304], ["Pt", 0.009, 1.531, 19.379], ["Pt", 0.085, 8.67, 19.284], ["Pt", 1.821, 13.49, 19.365], ["Pt", 1.843, 6.312, 19.306], ["Al", 0.934, 0.34, 21.461], ["Al", 0.946, 7.503, 21.426], ["Al", 2.815, 12.285, 21.448], ["Al", 2.814, 5.145, 21.426], ["Al", 4.383, 9.856, 21.411], ["Al", 4.352, 2.724, 21.455], ["Pt", 0.039, 12.26, 21.455], ["Pt", 0.034, 5.122, 21.459], ["Pt", 1.854, 9.888, 21.445], ["Pt", 1.833, 2.737, 21.47]]}, "run_times": ["r²SCAN relaxation of a bulk crystal, in our DFT code (2 atoms): 9 s on 8 vCPUs (AMD EPYC).", "r²SCAN relaxation of a bulk crystal, in our DFT code (5 atoms): 51 s on 16 vCPUs (AMD EPYC).", "r²SCAN relaxation of the bulk crystals on their common plane lattice, in our DFT code (5 atoms): 94 s on 16 vCPUs (AMD EPYC).", "search for the stack's forms with the learned potentials PET-MAD-XS and PET-MAD, 2 runs (110 atoms): 621 to 658 s each on 16 vCPUs (AMD EPYC).", "r²SCAN relaxation of the stack, in our DFT code, 4 runs (110 atoms): 648 to 1,100 s each on 16 vCPUs (AMD EPYC, Intel Xeon).", "r²SCAN single point, in our DFT code (110 atoms): 794 s on 32 vCPUs (AMD EPYC).", "r²SCAN relaxation of one of the parted halves, in our DFT code, 2 runs (50 to 60 atoms): 69 to 140 s each on 16 vCPUs (AMD EPYC).", "r²SCAN single point, in our DFT code, 2 runs (50 to 60 atoms): 404 to 2,784 s each on 16 vCPUs (AMD EPYC, Intel Xeon).", "PBEsol relaxation of a bulk crystal, in our DFT code (2 atoms): 10 s on 8 vCPUs (AMD EPYC).", "PBEsol relaxation of a bulk crystal, in our DFT code (5 atoms): 25 s on 16 vCPUs (AMD EPYC).", "PBEsol single point, in our DFT code, 2 runs (50 to 60 atoms): 474 to 1,196 s each on 16 vCPUs (Intel Xeon).", "RPBE relaxation of a bulk crystal, in our DFT code (2 atoms): 11 s on 8 vCPUs (AMD EPYC).", "RPBE relaxation of a bulk crystal, in our DFT code (5 atoms): 29 s on 16 vCPUs (Intel Xeon).", "RPBE single point, in our DFT code, 2 runs (50 to 60 atoms): 214 to 897 s each on 16 vCPUs (Intel Xeon).", "PBEsol single point, in our DFT code (110 atoms): 687 s on 32 vCPUs (Intel Xeon).", "RPBE single point, in our DFT code (110 atoms): 914 s on 32 vCPUs (AMD EPYC 9755).", "r²SCAN transmission in our DFT code (220 atoms): 132 s on one H100.", "PBEsol transmission in our DFT code (220 atoms): 88 s on one H100.", "LAK transmission in our DFT code (220 atoms): 139 s on one H100.", "PBEsol+SOC transmission in our DFT code (220 atoms): 540 s on one H100."]}